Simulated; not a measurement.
{"formula": "Zn2SnGeAs4", "space_group": "I-4", "property": "pair of antisites", "of": {"defect": "Ge and Sn on each other's sites", "charge": 0}, "method": {"name": "r²SCAN supercell, relaxed in a fixed cell", "program": "dft", "known_error": "It wasn't checked against measurement; in our tests larger cells changed it by up to 0.52 eV, and may change it by more where the two atoms aren't neighbours or leave their sites."}, "notes": ["Two nearby atoms of unlike elements, from among As, Ge, Sn and Zn, were exchanged in a supercell of 64 atoms that repeats every 11.5 Å, and all atoms were relaxed in the fixed cell.", "Only the neutral defect was calculated, though in a crystal with a gap a charged one may cost less.", "An element's sites are numbered in the order in which the structure lists them.", "The values leave out spin–orbit coupling."], "caution": "The crystal's structure or ground state is in some doubt; see the notes after the results.", "values": {"energy_to_exchange_two_nearby_atoms_eV": 0.03}, "structure": {"cell": {"a": 5.768, "c": 11.494}, "sites": [["Zn", "2a", 0, 0, 0], ["Zn", "2c", 0, 0.5, 0.25], ["Sn", "2b", 0, 0, 0.5], ["Ge", "2d", 0, 0.5, 0.75], ["As", "8g", 0.236, 0.2392, 0.8698]], "relaxed_in": "r²SCAN", "starting_structure": "a calculated one from the Open Quantum Materials Database"}, "ground_state": {"method": "r²SCAN", "program": "dft", "energy_above_hull_meV_per_atom": 6, "magnetic_order": "none"}, "notes_on_the_results": {"notes": ["The cheapest pair is Ge–Sn (4.07 Å), whose exchange takes 0.03 eV.", "The mean distance to the atoms that were nearest to each site goes from 2.45 to 2.60 Å with Sn on Ge's site (4 As) and from 2.61 to 2.46 Å with Ge on Sn's site (4 As).", "The crystal's gap in r²SCAN is 0.48 eV, and the swap leaves no level deep in it, and no free electrons or holes.", "A learned potential (PET-OMat) gave DFT its first guesses, and found no other low minimum by pushing the atoms around this pair, leaving aside any in which it goes back. Also relaxed: Sn–Zn1 (4.08 Å), 0.64 eV higher; Sn–Zn2 (4.07 Å), 0.67 eV higher; Ge–Zn1 (4.07 Å), 0.70 eV higher; Ge–Zn2 (4.08 Å), 0.81 eV higher. Further pairs were relaxed only with that potential, which puts As–Ge (2.45 Å), As–Sn (2.61 Å), As–Zn1 (2.45 Å) and As–Zn2 (2.47 Å) higher, though it can misrank them.", "The remaining notes are on the crystal's structure and ground state.", "In r²SCAN, a gap as narrow as this crystal's is often half the real one, or less."]}, "run_times": {"this_property": ["The learned potential PET-OMat, relaxations of a supercell with an antisite pair (64 atoms, 9 defect positions): 43 s on 16 vCPUs (AMD EPYC).", "r²SCAN relaxation in a fixed cell, 5 runs (64 atoms, 9 k-points): from 31 s (4 steps) to 1.7 min (5 steps) on 16 vCPUs, summing to 5.4 min.", "r²SCAN relaxation in a fixed cell (64 atoms, 9 k-points, 4 steps): 6 s on one H100 GPU.", "r²SCAN single point, 6 runs: from 7 s (8 atoms, 72 k-points) to 17 min (64 atoms, 9 k-points, spin-polarised) on 4 vCPUs, summing to 37 min.", "r²SCAN single point, 4 runs (64 atoms): from 51 s (9 k-points, spin-polarised) to 80 s (32 k-points) on 16 vCPUs (AMD EPYC), summing to 4.0 min.", "r²SCAN single point, 2 runs (64 atoms, 9 k-points, spin-polarised): 6 s each on one H100 GPU.", "Together these used 5.2 vCPU-hours and 17 s of an H100.", "Its runs, timed or not, include those on the perfect crystal."]}}